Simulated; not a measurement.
{"formula": "Ti7Cl16", "space_group": "P2_1/c", "property": "a calculation that gave no result", "of": {"calculation": "magnetocrystalline anisotropy", "settings": {"functional": "r2SCAN", "self-consistent": false}}, "method": {"name": "magnetocrystalline anisotropy, for the crystal as relaxed in r²SCAN+U (U = 1.4 eV on Ti)", "program": "dft"}, "notes": ["The remaining notes are on the crystal's structure and ground state.", "In our tests on five chlorides and bromides, the gap in r²SCAN with a U was up to 1.5 eV too narrow.", "r²SCAN+U can choose the wrong magnetic order, or give one to a crystal that really has none.", "With a U, an order of the d orbitals can distort a crystal far more than it really does."], "caution": "The crystal's structure or ground state is in some doubt; see the notes after the results.", "structure": {"cell": {"a": 7.342, "b": 14.758, "c": 12.471, "beta": 124.21}, "sites": [["Ti", "2a", 0, 0, 0], ["Ti", "4e", 0.0084, 0.1295, 0.7407], ["Ti", "4e", 0.01, 0.2412, 0.51], ["Ti", "4e", 0.4973, 0.6273, 0.7512], ["Cl", "4e", 0.223, 0.1304, 0.9899], ["Cl", "4e", 0.2268, 0.7481, 0.7388], ["Cl", "4e", 0.2305, 0.5097, 0.7467], ["Cl", "4e", 0.2317, 0.63, 0.4993], ["Cl", "4e", 0.2317, 0.6297, 0.9922], ["Cl", "4e", 0.2524, 0.2486, 0.2502], ["Cl", "4e", 0.2601, 0.1349, 0.509], ["Cl", "4e", 0.2647, 0.0152, 0.7634]], "relaxed_in": "r²SCAN+U (U = 1.4 eV on Ti)", "starting_structure": "a measured one from the Crystallography Open Database"}, "ground_state": {"method": "r²SCAN+U", "program": "dft", "energy_above_hull_meV_per_atom": 13, "magnetic_order": "ferrimagnetic", "kind_of_order_is_decided_in_this_method": false}, "notes_on_the_results": {"notes": ["The anisotropy is not settled, since the spins' response to spin–orbit coupling comes out unstable. An unstable response may be the method's fault, or the calculated collinear order may be no minimum.", "The remaining notes are on the crystal's structure and ground state.", "Its volume ends 13% larger than in the measured structure from which it began, which is beyond the usual error.", "The crystal's relaxation began in space group Pnnm with 46 atoms in the primitive cell, and didn't keep that symmetry.", "The magnetic order is undecided, since the lowest states are too close to rank with confidence."]}, "run_times": {"this_calculation": ["r²SCAN single point with force-theorem magnetic anisotropy, stopped by an error, 3 runs (46 atoms, 18 k-points, spin-polarised): 8.8 to 19 min each on 16 vCPUs (AMD EPYC), summing to 38 min."]}}